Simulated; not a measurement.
{"subject": "Segregation of W to the coincidence interface of Mo(110) with Ru(0001)", "series": ["Guests at the coincidence interface of Mo(110) with Ru(0001), in which the guest changes", "W at the interfaces of Mo (bcc), in which the other material or the faces that meet changes"], "method": "Plane-wave PAW r²SCAN, at a cutoff of 450 eV, with no spin–orbit coupling, zero-point energy or entropy. The periodic cell has 154 sites and one guest for every 1.05 nm² of the interface, 9.5 Å from its images. Its size is fixed, and its second interface, whose atoms are held, is 13.3 Å away across the Mo. The learned potential PET-MAD proposed forms at the interface from 33 starts. r²SCAN relaxed 17 of those forms, mostly the likeliest to be lowest. The perfect crystal, in a cell of 128 sites, was searched likewise. The starts had the guest both on sites and in holes, and an atom that it replaces goes to the perfect crystal. A guest beside a vacancy wasn't tried, and a large one may lie lower there. Nor was it tried on the sites of the Ru or inside that, where it may lie lower. Relaxations ran to 0.015 eV/Å, looser than the program's default, on 4 k-points with a Gaussian smearing of 0.25 eV. Each energy is a single point on 24 k-points, at a smearing of 0.15 eV, with a search for lower electronic states, extrapolated to no smearing. In those the program solves a few k-points and interpolates to the rest, which isn't its default, and the search's trials take a coarser mesh. The other cells' meshes are about as dense. The other methods are such single points on r²SCAN's lowest structures, scaled to their own volume of Mo: PBEsol (360 eV, lengths × 0.9932) and RPBE (360 eV, lengths × 1.008). Neighbours are an element's atoms up to 1.25 times as far as its nearest. A segregation energy is a form's energy less that of the guest's lowest form in the perfect crystal, so a negative one means that the interface binds it. Whether the guest would dissolve or precipitate isn't tested.", "known_errors": "In our tests on 6 cases at interfaces, twice the area moved the lowest segregation energy by 0.04 eV on average (8% of the mean size, and at most 0.11 eV), and the change in the work of separation by 0.07 eV on average (8% of the mean size, and at most 0.18 eV). Harder searches on other potentials found a form over 0.05 eV lower, in the bulk or at the interface, in none of 20 random cases, and on the faces in 4 of 20. None of those tests had a compound wire or SiO2. ", "lab_check": "Too few measurements could be compared to pass or fail our segregation energies at interfaces. Against the only one, a loosely measured enthalpy at Al's interface with Al₂O₃, r²SCAN bound the guest too weakly, by 57% of the measured size.", "clean_interface": {"method": "r²SCAN", "surface_cells_of_wire_and_partner": [15, 16], "angle_between_their_shortest_lattice_vectors_deg": 24.7, "wire_strain_percent": 0, "partner_principal_strains_percent": [3.0, 0.9], "wire_thickness_A": 13.3, "partner_thickness_A": 8.6, "wire_atoms_in_a_full_layer": 15, "wire_atoms_added_at_the_interface": 0, "wires_outer_layers": [{"atoms": 15, "spacing_from_the_partners_first_layer_A": 2.27}], "pairs_across_the_interface": {"Mo-Ru": {"shortest_A": 2.43, "within_3.6_A": {"pairs_per_nm2": 51.3, "mean_A": 2.94}}}, "work_of_separation_J_m2": 4.95, "work_of_parting_one_layer_within_the_wire_J_m2": 5.99, "found_by": "learned potentials' searches over translations and the number of the wire's atoms, with the lowest forms relaxed in r²SCAN. The orientation and termination were chosen, and the interface was kept sharp."}, "in_the_perfect_crystal": [{"form": "in place of Mo", "r²SCAN": {"site_without_the_guest": {"neighbours": "14 Mo at a mean 2.91 Å", "Voronoi_volume_A3": 15.6}, "guest_to_neighbours_A": {"Mo": [2.73, 2.73, 2.73, 2.73, 2.73, 2.73, 2.73, 2.73, 3.15, 3.15, 3.15, 3.15, 3.15, 3.15]}, "guest_Voronoi_volume_A3": 15.7, "largest_move_of_the_host_A": 0.0, "guest_Bader_charge_e": -0.18}}], "at_the_interface": [{"form": "in place of Mo, 3.4 Å from the plane", "such_places_per_nm2": 1.9, "r²SCAN": {"site_without_the_guest": {"neighbours": "14 Mo at a mean 2.91 Å", "Voronoi_volume_A3": 15.6}, "guest_to_neighbours_A": {"Mo": [2.73, 2.73, 2.73, 2.73, 2.73, 2.73, 2.74, 2.76, 3.1, 3.12, 3.14, 3.15, 3.15, 3.16]}, "guest_Voronoi_volume_A3": 15.6, "largest_move_of_the_host_A": 0.02, "guest_Bader_charge_e": -0.16, "segregation_energy_eV": 0.01}}, {"form": "in place of Mo, 3.4 Å from the plane", "such_places_per_nm2": 1.9, "r²SCAN": {"site_without_the_guest": {"neighbours": "14 Mo at a mean 2.91 Å", "Voronoi_volume_A3": 15.6}, "guest_to_neighbours_A": {"Mo": [2.71, 2.72, 2.73, 2.73, 2.73, 2.74, 2.74, 2.75, 3.12, 3.14, 3.14, 3.15, 3.15, 3.16]}, "guest_Voronoi_volume_A3": 15.7, "largest_move_of_the_host_A": 0.02, "guest_Bader_charge_e": -0.16, "segregation_energy_eV": 0.01}}, {"form": "in place of Mo, 3.4 Å from the plane", "such_places_per_nm2": 0.95, "r²SCAN": {"site_without_the_guest": {"neighbours": "14 Mo at a mean 2.91 Å", "Voronoi_volume_A3": 15.6}, "guest_to_neighbours_A": {"Mo": [2.72, 2.73, 2.73, 2.73, 2.73, 2.74, 2.74, 2.75, 3.13, 3.13, 3.14, 3.14, 3.15, 3.15]}, "guest_Voronoi_volume_A3": 15.7, "largest_move_of_the_host_A": 0.01, "guest_Bader_charge_e": -0.16, "segregation_energy_eV": 0.01}}, {"form": "in place of Mo, 1.1 Å from the plane", "such_places_per_nm2": 1.9, "r²SCAN": {"site_without_the_guest": {"neighbours": "3 Ru at a mean 2.77 Å and 10 Mo at a mean 2.90 Å", "Voronoi_volume_A3": 15.5}, "guest_to_neighbours_A": {"Ru": [2.57, 2.76, 2.95], "Mo": [2.72, 2.72, 2.72, 2.74, 2.75, 2.77, 3.04, 3.14, 3.16, 3.21]}, "guest_Voronoi_volume_A3": 15.5, "largest_move_of_the_host_A": 0.02, "guest_Bader_charge_e": 0.12, "segregation_energy_eV": 0.02}}, {"form": "in place of Mo, 3.4 Å from the plane", "such_places_per_nm2": 1.9, "r²SCAN": {"site_without_the_guest": {"neighbours": "14 Mo at a mean 2.91 Å", "Voronoi_volume_A3": 15.7}, "guest_to_neighbours_A": {"Mo": [2.72, 2.72, 2.73, 2.73, 2.73, 2.74, 2.75, 2.77, 3.13, 3.14, 3.15, 3.15, 3.15, 3.16]}, "guest_Voronoi_volume_A3": 15.7, "largest_move_of_the_host_A": 0.01, "guest_Bader_charge_e": -0.18, "segregation_energy_eV": 0.02}}, {"form": "in place of Mo, 3.4 Å from the plane", "such_places_per_nm2": 1.9, "r²SCAN": {"site_without_the_guest": {"neighbours": "14 Mo at a mean 2.91 Å", "Voronoi_volume_A3": 15.5}, "guest_to_neighbours_A": {"Mo": [2.7, 2.72, 2.72, 2.72, 2.72, 2.73, 2.74, 2.74, 3.13, 3.14, 3.15, 3.15, 3.15, 3.19]}, "guest_Voronoi_volume_A3": 15.6, "largest_move_of_the_host_A": 0.01, "guest_Bader_charge_e": -0.16, "segregation_energy_eV": 0.02}}, {"form": "in place of Mo, 1.1 Å from the plane (the tightest site)", "such_places_per_nm2": 1.9, "r²SCAN": {"site_without_the_guest": {"neighbours": "3 Ru at a mean 2.77 Å and 10 Mo at a mean 2.89 Å", "Voronoi_volume_A3": 15.3}, "guest_to_neighbours_A": {"Ru": [2.61, 2.81, 2.84], "Mo": [2.66, 2.69, 2.71, 2.73, 2.73, 2.74, 3.13, 3.16, 3.2, 3.21]}, "guest_Voronoi_volume_A3": 15.4, "largest_move_of_the_host_A": 0.02, "guest_Bader_charge_e": 0.09, "segregation_energy_eV": 0.03}}, {"form": "in place of Mo, 1.1 Å from the plane (the roomiest site)", "such_places_per_nm2": 0.95, "r²SCAN": {"site_without_the_guest": {"neighbours": "1 Ru at a mean 2.43 Å and 10 Mo at a mean 2.90 Å", "Voronoi_volume_A3": 15.9}, "guest_to_neighbours_A": {"Ru": [2.44], "Mo": [2.68, 2.69, 2.7, 2.78, 2.79, 2.79, 3.0, 3.14, 3.14, 3.26]}, "guest_Voronoi_volume_A3": 15.8, "largest_move_of_the_host_A": 0.03, "guest_Bader_charge_e": 0.08, "segregation_energy_eV": 0.08}}], "lowest_form": {"segregation_energy_eV": {"r²SCAN": 0.01, "PBEsol": 0.01, "RPBE": 0.01}, "agreement": "In r²SCAN, PBEsol and RPBE the value is within 0.05 eV of zero."}, "cohesion": {"method": "The cell is parted between its two materials by 13 Å of vacuum, with a dipole correction, and relaxed. The change in the work of separation is the guest's energy on the faces less that in its lowest form at the interface (Rice and Wang's measure), so a positive one strengthens it and a negative one embrittles it. This is ideal brittle parting, with no plasticity, and it matters only as far as the guest gathers there. r²SCAN relaxed 3 of the potential's forms on the faces. The two materials stay joined at the cell's second interface.", "lab_check": "This sort missed its lab check, of the sign of a guest's effect on adhesion. With the guest in the lowest form that counted on either face, r²SCAN (in some cases r²SCAN+rVV10) had the right sign in 12 of 13 cases where it lowers a measured adhesion, and in 6 of 11 where it raises one (3 of 11 before we found values on oxides' faces unsound, and stopped counting them). With the guest kept on the wire's face those were 9 of 13 and 9 of 11. Most of the measurements are loose, and a bare face can be far more reactive than a real one.", "with_the_guest_on_the_face_of_the_wire": {"form": "in place of Mo, 2.1 Å beneath the outermost plane of the face of Mo", "r²SCAN": {"site_without_the_guest": {"neighbours": "14 Mo at a mean 2.89 Å", "Voronoi_volume_A3": 15.3}, "guest_to_neighbours_A": {"Mo": [2.66, 2.66, 2.73, 2.73, 2.73, 2.73, 2.74, 2.74, 3.07, 3.07, 3.15, 3.15, 3.16, 3.16]}, "guest_Voronoi_volume_A3": 15.4, "largest_move_of_the_host_A": 0.01, "guest_Bader_charge_e": -0.1, "change_in_work_function_eV": 0.0, "segregation_energy_eV": 0.01}, "change_in_work_of_separation_eV_per_guest": {"r²SCAN": 0.01, "PBEsol": 0.0, "RPBE": 0.0}, "at_this_coverage": {"r²SCAN": {"J_m2": 0.0, "percent_of_the_clean_work": 0.0}}, "agreement": "In r²SCAN, PBEsol and RPBE the value is within 0.05 eV of zero."}, "with_the_guest_on_the_face_of_the_other_material": {"form": "added, 1.6 Å beyond the outermost plane of the face of Ru", "r²SCAN": {"guest_to_neighbours_A": {"Ru": [2.33, 2.34, 2.34]}, "largest_move_of_the_host_A": 0.18, "guest_Bader_charge_e": 0.51, "change_in_work_function_eV": -0.52, "segregation_energy_eV": 1.48}, "change_in_work_of_separation_eV_per_guest": {"r²SCAN": 1.47, "PBEsol": 1.54, "RPBE": 1.42}, "at_this_coverage": {"r²SCAN": {"J_m2": 0.22, "percent_of_the_clean_work": 4.5}}, "agreement": "The methods agree on the sign. In r²SCAN, PBEsol and RPBE it raises the work of this parting, which isn't the easiest. They span 0.12 eV, or 8% of the largest."}}, "structure": {"about": "The lowest form at the interface, relaxed in r²SCAN, in Å, from the guest outwards. The interface is normal to z.", "cell": [[-5.457, -7.718, 0.0], [11.824, -2.573, 0.0], [-0.055, -0.078, 21.991]], "atoms": "W 0.00 0.00 0.00; Mo -0.92 -1.29 -2.22; Mo 0.91 -2.57 0.01; Mo 2.73 0.01 0.00; Mo 0.90 1.29 -2.22; Mo -0.92 2.57 0.00; Mo -0.92 -1.31 2.21; Mo -2.74 0.00 -0.01; Mo 0.94 1.31 2.23; Mo -1.80 1.19 2.23; Mo 1.76 -1.27 2.24; Mo 1.81 -1.28 -2.22; Mo -1.83 1.29 -2.22; Mo 1.81 2.57 -0.01; Mo -1.83 -2.57 0.01; Ru 0.31 0.07 4.40; Mo -0.01 -3.85 -2.22; Mo -0.03 3.85 2.21; Mo -3.64 -1.24 2.24; Mo -0.01 0.00 -4.45; Mo 3.64 -2.56 -0.01; Mo 3.64 1.30 -2.21; Mo -3.64 -1.28 -2.22; Mo -0.01 3.87 -2.22; Mo -3.64 2.58 0.02; Mo -0.01 -3.88 2.26; Mo 3.69 1.32 2.24; Ru -2.11 -1.04 4.53; Mo 2.62 3.85 2.23; Ru 0.18 -2.57 4.49; Mo 2.79 -3.76 2.23; Mo 4.52 -1.31 2.20; Mo 2.73 -3.85 -2.21; Mo 0.90 -2.57 -4.44; Mo 2.72 0.01 -4.45; Mo 4.54 -1.28 -2.22; Mo 2.72 3.86 -2.22; Mo -2.74 0.00 -4.44; Mo -0.92 2.57 -4.45; Mo -4.55 1.30 -2.21; Mo -2.73 3.87 -2.22; Mo 4.55 2.58 0.02; Mo -4.56 -2.57 0.00; Mo -2.75 3.85 2.25; Mo -4.55 1.36 2.25; Ru -1.92 1.83 4.56; Ru 0.61 2.83 4.53; Mo 1.81 2.58 -4.44; Mo -5.45 0.01 0.00; Mo -1.83 -2.57 -4.45; Ru 2.80 1.18 4.53; Mo 5.46 0.02 0.01; Ru 2.76 -1.56 4.52; Mo 3.63 -2.56 -4.45; Mo -3.64 2.58 -4.44; Ru -2.20 -3.75 4.56; Ru -4.39 0.48 4.54; Ru -1.60 4.47 4.48; Ru 2.34 -4.38 4.53; Ru -1.21 0.29 6.62; Ru -4.60 -2.25 4.40; Ru 5.21 -0.33 4.41; Ru 1.12 -1.32 6.62; Mo 0.90 1.29 -6.67; Mo 4.54 2.58 -4.44; Mo -6.35 -1.33 2.24; Mo -0.92 -1.29 -6.67; Mo 6.37 1.30 -2.21; Mo -4.56 -2.57 -4.45; Mo -6.37 -1.28 -2.22; Mo 6.36 1.29 2.27; Ru 1.27 1.37 6.66; Ru -4.13 3.25 4.51; Mo -1.83 1.29 -6.66; Mo 5.45 0.01 -4.44; Mo 1.81 -1.28 -6.68; Mo -5.46 0.00 -4.44; Ru -1.39 -2.43 6.63; Ru -0.94 3.04 6.63; Ru 5.32 2.35 4.51; Ru 3.60 -0.22 6.60; Ru -3.70 -0.91 6.66; Mo 3.64 1.29 -6.66; Mo -0.01 -3.85 -6.67; Mo -0.02 3.86 -6.67; Mo -3.65 -1.29 -6.67; Ru -3.48 1.83 6.63; Mo -7.28 -2.56 0.02; Mo 7.28 2.59 0.02; Ru 0.80 -4.08 6.63; Ru 3.32 -3.01 6.60; Ru 3.78 2.49 6.63; Mo 4.55 -1.27 -6.65; Mo 2.72 3.86 -6.66; Mo 2.73 -3.84 -6.68; Mo -4.56 1.30 -6.66; Mo -2.73 3.87 -6.68; Ru -6.96 -0.47 4.52; Ru -3.89 -3.60 6.62; Ru -3.23 4.56 6.63; Ru 0.37 0.08 8.69; Mo 7.27 2.58 -4.44; Mo -7.29 -2.57 -4.44; Mo 0.01 -0.01 -8.91; Ru -5.98 0.77 6.60; Ru -2.12 -1.00 8.72; Ru 6.10 0.93 6.64; Ru 0.22 -2.62 8.68; Ru -1.86 1.75 8.72; Ru 0.65 2.82 8.72; Ru 2.69 -1.52 8.70; Ru 2.87 1.19 8.72; Ru -6.19 -1.95 6.62; Mo -2.72 0.03 -8.88; Mo 2.69 0.02 -8.89; Mo -0.95 2.48 -8.91; Mo 6.36 1.30 -6.66; Mo -6.37 -1.28 -6.68; Mo 0.88 -2.58 -8.92; Mo 1.83 2.60 -8.88; Mo -1.91 -2.63 -8.91; Ru -2.30 -3.73 8.71; Ru -4.40 0.55 8.73; Ru -1.65 4.50 8.68; Mo 3.69 -2.47 -8.89; Ru 2.40 -4.30 8.68; Mo -3.68 2.66 -8.89; Ru -4.62 -2.18 8.70; Ru 5.19 -0.35 8.67; Ru -4.15 3.28 8.71; Mo -4.57 -2.55 -8.91; Mo 4.63 2.58 -8.89; Mo 5.43 -0.03 -8.89; Mo -5.45 -0.02 -8.89; Ru 5.36 2.34 8.71; Ru -1.25 0.31 10.82; Ru 1.17 -1.32 10.86; Ru 1.28 1.35 10.90; Ru -1.30 -2.39 10.77; Ru -6.90 -0.52 8.70; Ru -0.93 3.14 10.77; Ru 3.63 -0.22 10.80; Ru -3.40 1.76 10.80; Ru -3.72 -0.91 10.90; Ru 0.84 -4.10 10.81; Ru 3.29 -3.04 10.76; Ru 3.68 2.54 10.80; Mo 7.29 2.61 -8.89; Mo -7.29 -2.59 -8.92; Ru -3.86 -3.64 10.82; Ru -3.26 4.59 10.81; Ru -5.99 0.79 10.80; Ru 6.14 0.98 10.93; Ru -6.20 -1.90 10.86"}, "run_times": ["relaxations with the learned potential PET-MAD, which propose the guest's sites, 3 runs (128 to 154 atoms): 109 to 237 s each on 16 vCPUs (AMD EPYC, Intel Xeon).", "r²SCAN relaxation, 23 runs (128 to 154 atoms): 177 to 1,312 s each on 8 vCPUs (AMD EPYC, Intel Xeon).", "r²SCAN single point, with a search for lower electronic states, in the DFT code, 2 runs (128 to 154 atoms): 340 to 1,393 s each on 16 vCPUs (AMD EPYC).", "r²SCAN single point, with a search for lower electronic states, in the DFT code, 2 runs (128 to 154 atoms): 34 to 91 s each on one H200.", "PBEsol stresses of the perfect crystal, for its lattice, in the DFT code (1 atoms): 5 s on 16 vCPUs (AMD EPYC).", "PBEsol single point, with a search for lower electronic states, in the DFT code, 2 runs (128 to 154 atoms): 360 to 605 s each on 16 vCPUs (Intel Xeon).", "PBEsol single point, with a search for lower electronic states, in the DFT code (128 atoms): 25 s on one H200.", "RPBE stresses of the perfect crystal, for its lattice, in the DFT code (1 atoms): 4 s on 16 vCPUs (AMD EPYC).", "RPBE single point, with a search for lower electronic states, in the DFT code, 2 runs (128 to 154 atoms): 219 to 1,498 s each on 16 vCPUs (Intel Xeon).", "RPBE single point, with a search for lower electronic states, in the DFT code (128 atoms): 15 s on one H200.", "r²SCAN single point, with a search for lower electronic states, in the DFT code, 10 runs (154 to 155 atoms): 57 to 110 s each on one H100.", "PBEsol single point, with a search for lower electronic states, in the DFT code, 4 runs (154 to 155 atoms): 31 to 40 s each on one H100.", "RPBE single point, with a search for lower electronic states, in the DFT code, 4 runs (154 to 155 atoms): 31 to 41 s each on one H100.", "r²SCAN relaxation (154 atoms): 15 s on one H200.", "r²SCAN relaxation, 4 runs (154 to 155 atoms): 17 to 22 s each on one H100."]}